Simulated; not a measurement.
{"material": "amorphous Si₇₁P₂₉ oxide", "family": "silicate glasses and oxynitrides", "design": {"base": "Si", "second": "P", "second_percent": 29, "third": null, "third_percent": 0, "fourth": null, "fourth_percent": 0, "nitrogen": 0}, "nominal_atomic_percent": {"O": 68.2, "P": 9.22, "Si": 22.58}, "method": "The learned potential PET-MAD-S 1.6 cooled 6 melts of about 101 atoms (starting temperature 4200 to 4500 K) at 92 to 99 K/ps, with its pressure corrected to DFT's, to 45% of their starting temperature, and then to 300 K in a few ps. r²SCAN+rVV10 then relaxed each glass's atoms and volume at 0 K. Springs kept the hot anions from pairing. So fast a quench leaves more disorder than a real glass has, and the composition may really crystallise or unmix. VASP then calculated the cells in r²SCAN+rVV10 at one k-point, without spin. A cell counts as relaxed if no force is over 0.15 eV/Å. A learned potential proposes how the ions follow a strain or a field, and directions in which it slides are pinned. That can leave one cell's modulus a fifth too high. The moduli are Voigt's averages, an upper bound. Neighbours are counted within 1.32 times the cation's usual distance to its three nearest anions, and their means are over the cations. The mean bond length averages each kind of bond's median. The formation energy is from the elements' crystals and molecules, whose runs had their own cutoff and k-meshes, with no correction. The electrons' responses are plain r²SCAN's. The spectrum is of independent electrons on a finer mesh, with the empty bands raised by HSE06's shift. Tauc's line is fitted where α is 30,000 to 200,000 per cm, and no gap is given where it ends well below the cells' lowest transitions. The index is at 633 nm, from ε∞ in a finite field, with that spectrum's dispersion.", "check_against_measurements": {"summary": "Against measurements on dense films and bulk glasses of oxides and oxynitrides, this method's mean error, and its root-mean-square error in a change, were: density 1% low and 5% (45 cases); Young's modulus 18% low and 21% (29 cases); index 1% high and 3% (34 cases); dielectric constant κ 3% low and 37% (76 cases); Tauc gap 13% low and 23% (31 cases, and 1 with no value). Over amorphous materials of all sorts, they were 1% high and 2% for 50 bond lengths, and 1% high and 13% for 53 coordination numbers. No formation energy or thermal conductivity was compared.", "properties": {"density": {"bar": "met", "least_change_taken_as_resolved": "12%"}, "Young's modulus": {"bar": "missed, with an error in a change of 21% (23% among films), against a bar of 11% and 64% for predicting no change", "least_change_taken_as_resolved": "26%"}, "refractive index": {"bar": "missed, with an error in a change of 4.1% among films, against a bar of 3.5% and 19% for predicting no change", "least_change_taken_as_resolved": "7%"}, "dielectric constant κ": {"bar": "missed, with an error in a change of 37% (45% among films), against a bar of 15% and 90% for predicting no change", "least_change_taken_as_resolved": "57%"}, "Tauc gap": {"bar": "missed, with an error in a change of 23%, against a bar of 9% and 39% for predicting no change", "least_change_taken_as_resolved": "26%"}, "mean bond length": {"bar": "missed, with an error in a change of 2.7% among films, against a bar of 2% and 22% for predicting no change", "least_change_taken_as_resolved": "4%"}, "mean coordination number": {"bar": "missed, with an error in a change of 13% (15% among films), against a bar of 10% and 69% for predicting no change", "least_change_taken_as_resolved": "17%"}}}, "density_g_per_cm3": {"mean": 2.339, "standard_error": 0.036, "cells": 6}, "youngs_modulus_gpa": {"mean": 63.827, "standard_error": 2.46, "cells": 6}, "refractive_index": {"mean": 1.493, "standard_error": 0.01, "cells": 4}, "static_dielectric_constant": {"mean": 4.251, "standard_error": 0.161, "cells": 4}, "tauc_gap_ev": {"mean": 7.476, "standard_error": 0.168, "cells": 4}, "mean_coordination": {"mean": 4.042, "standard_error": 0.013, "cells": 6}, "mean_bond_length_angstrom": {"mean": 1.601, "standard_error": 0.001, "cells": 6}, "formation_energy_ev_per_atom": {"mean": -2.726, "standard_error": 0.008, "cells": 6}, "reuss_lower_bound_on_youngs_modulus_gpa": 55.409, "neighbours": {"O": {"P": {"number": 0.541, "median_distance_angstrom": 1.553}, "Si": {"number": 1.342, "median_distance_angstrom": 1.62}}, "P": {"O": {"number": 3.982, "median_distance_angstrom": 1.553}}, "Si": {"O": {"number": 4.066, "median_distance_angstrom": 1.62}}}, "spectrum": {"note": "Near and below the gap it includes the defect states that so fast a quench leaves.", "photon_energy_ev": [6.5, 7.0, 7.5, 8.0, 8.5, 9.0, 9.5, 10.0, 10.5], "epsilon_2": [0.007, 0.017, 0.042, 0.091, 0.168, 0.281, 0.545, 0.89, 1.343]}, "notes_on_the_results": {"remarks": ["HSE06's highest filled and lowest empty levels at Γ, which may be a defect's, lie 5.47, 4.88, 6.65, 5.18 eV apart in the cells. It puts the six levels on each side of the gap 1.13 eV further apart, on average, than r²SCAN does.", "Tauc's line is fitted to the cells' mean r²SCAN spectrum of independent electrons, raised by that much, where α is 30,000 to 200,000 cm⁻¹. α first reaches 10,000 cm⁻¹ at 7.55 eV and 100,000 cm⁻¹ at 9.25 eV.", "The cells' own indices are 1.473, 1.520, 1.493, 1.487, and those cells' mean density is 2.371 g/cm³."]}, "run_times": ["melt and quench on the learned potential PET-MAD-S 1.6 (with VASP's single points, to correct its pressure), 6 runs (97 to 104 atoms): 5,704 to 8,629 s each on 4 vCPUs (AMD EPYC, Intel Xeon).", "r²SCAN+rVV10 relaxation in VASP, 6 runs (97 to 104 atoms): 290 to 1,538 s each on 16 vCPUs (AMD EPYC, Intel Xeon).", "r²SCAN response to a field in VASP, 4 runs (97 to 104 atoms): 677 to 1,994 s each on 16 vCPUs (AMD EPYC, Intel Xeon).", "r²SCAN response to a field in VASP (again, by damped steps, as the Born charges had missed their sum rule), 2 runs (104 atoms): 1,597 to 2,429 s each on 16 vCPUs (AMD EPYC, Intel Xeon).", "r²SCAN+rVV10 force constants in VASP, 4 runs (97 to 104 atoms): 502 to 667 s each on 16 vCPUs (AMD EPYC, Intel Xeon).", "r²SCAN+rVV10 elastic constants in VASP, 6 runs (97 to 104 atoms): 798 to 1,339 s each on 16 vCPUs (AMD EPYC, Intel Xeon).", "HSE06 levels in VASP, 4 runs (97 to 104 atoms): 146 to 221 s each on 16 vCPUs (AMD EPYC, Intel Xeon).", "r²SCAN optical spectrum in VASP, 4 runs (97 to 104 atoms): 386 to 609 s each on 16 vCPUs (AMD EPYC)."]}